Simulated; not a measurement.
{"formula": "Y2ScP3", "space_group": "I4/mmm", "property": "electric field gradients and quadrupole couplings", "method": {"name": "r²SCAN", "program": "dft", "known_error": "In our tests on 74 crystals, 83 quadrupole couplings of various elements lay typically 10% from the measured ones, and within 25% four times in five, though small ones can be far off."}, "notes": ["The gradients are for atoms at rest. Vzz is the tensor's principal value of largest size. A coupling is the size of eQVzz/h, for the isotope's tabulated quadrupole moment Q (Stone, IAEA, INDC(NDS)-0833, 2021). A site's number counts its element's sites in the structure's order."], "caution": "Some of these results are doubtful; see the notes after them.", "values": {"sites": {"Y": {"Vzz_1e21_V_per_m2": 1.09, "asymmetry": 0.0}, "Sc": {"Vzz_1e21_V_per_m2": -1.55, "asymmetry": 0.0, "Vzz_axis": "along c (towards a neighbouring P)", "isotope": "45Sc", "quadrupole_coupling_size_MHz": 8.26, "highest_NQR_line_MHz": 1.77}, "P1": {"Vzz_1e21_V_per_m2": -2.69, "asymmetry": 0.0}, "P2": {"Vzz_1e21_V_per_m2": 1.09, "asymmetry": 0.0}}}, "structure": {"cell": {"a": 3.948, "c": 16.673}, "sites": [["Y", "4e", 0, 0, 0.3344], ["Sc", "2a", 0, 0, 0], ["P", "2b", 0, 0, 0.5], ["P", "4e", 0, 0, 0.1624]], "relaxed_in": "r²SCAN", "starting_structure": "a calculated one from the Alexandria database"}, "ground_state": {"method": "r²SCAN", "program": "dft", "energy_above_hull_meV_per_atom": 38, "magnetic_order": "none"}, "notes_on_the_results": {"notes": ["At Y, P1 and P2, a coarser mesh of k-points may change the gradient by up to a quarter, or by 0.04 × 10²¹ V/m² where it is small."]}, "run_times": {"this_property": ["r²SCAN single point with electric field gradients (6 atoms, 3,087 k-points): 10 s on 16 vCPUs (Intel Xeon).", "r²SCAN single point with electric field gradients (6 atoms, 1,600 k-points): 21 s on 4 vCPUs (Intel Xeon).", "Together these used 4.1 vCPU-minutes."]}}